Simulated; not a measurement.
{"formula": "C14H16MnN2O6", "space_group": "P2_1/c", "property": "band gap", "method": {"name": "HSE06, without phonons or spin–orbit coupling", "program": "dft", "known_error": "In our tests on eight chalcogenides of divalent manganese, HSE06 missed the measured gap by 0.3 eV on average, and was about 1 eV too narrow in the one oxide."}, "notes": ["The least direct gap is taken within one spin.", "Excitations within a partly filled d shell can absorb light far below this gap.", "Coordinates of k are in the reciprocal axes of the conventional cell.", "The remaining notes are on the crystal's structure and ground state.", "r²SCAN+rVV10 can choose the wrong magnetic order, or give one to a crystal that really has none."], "caution": "The crystal's structure or ground state is in some doubt; see the notes after the results.", "structure": {"cell": {"a": 9.193, "b": 8.49, "c": 11.114, "beta": 124.5}, "sites": [["N", "4e", 0.2694, 0.0688, 0.0575], ["H", "4e", 0.0209, 0.1588, 0.2055], ["H", "4e", 0.0903, -0.0085, 0.2908], ["H", "4e", 0.1751, 0.0469, 0.6357], ["H", "4e", 0.1668, 0.1742, 0.8582], ["H", "4e", 0.2714, 0.7039, 0.3365], ["H", "4e", 0.3025, 0.0409, 0.563], ["H", "4e", 0.394, 0.5319, 0.7613], ["H", "4e", 0.4567, 0.2295, 0.4194], ["Mn", "2a", 0, 0, 0], ["C", "4e", 0.1428, 0.664, 0.0215], ["C", "4e", 0.2599, 0.5289, 0.1201], ["C", "4e", 0.287, 0.151, 0.964], ["C", "4e", 0.4, 0.666, 0.3657], ["C", "4e", 0.4161, 0.5791, 0.267], ["C", "4e", 0.4149, 0.0349, 0.1891], ["C", "4e", 0.4496, 0.2034, -0.0011], ["O", "4e", 0.0909, 0.0642, 0.2217], ["O", "4e", 0.093, 0.6622, 0.8897], ["O", "4e", 0.0995, 0.733, 0.5769]], "relaxed_in": "r²SCAN+rVV10", "starting_structure": "a measured one from the Crystallography Open Database"}, "values": {"band_gap_eV": 3.36, "gap_type": "between opposite spins", "valence_top_at": "Γ", "conduction_bottom_at": "zone-boundary point k = (0.5, 0, 0)", "least_direct_gap_eV": 3.47, "least_direct_gap_at": "Γ"}, "ground_state": {"method": "r²SCAN+rVV10", "program": "dft", "energy_above_hull_meV_per_atom": 150, "band_gap_eV": 1.69, "magnetic_order": "ferromagnetic", "kind_of_order_is_decided_in_this_method": false}, "notes_on_the_results": {"notes": ["The valence top is in the majority spin, and the conduction bottom in the other.", "The remaining notes are on the crystal's structure and ground state.", "The magnetic order is undecided, since the lowest states are too close to rank with confidence."]}, "run_times": {"this_property": ["HSE06 single point with band energies (78 atoms, 12 k-points, bands at 6 k-points, spin-polarised): 67 s on 32 vCPUs (AMD EPYC)."]}}